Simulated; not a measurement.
{"material": "In(101) on ZrC(001) (rock salt structure)", "family": "metal films on conducting carbides and nitrides", "design": {"metal": "In(101)", "substrate": "ZrC(001)"}, "interface": "In(101) on ZrC(001) (rock salt structure)", "metal_structure": "body-centred tetragonal", "model": "A clean film on a clean face, at 0 K. It is strained to a common cell with at least six of its atoms to a layer, and never to a smaller one or a multiple of that, even where the two lattices match, so it usually meets the face at many different sites. The work of adhesion is the work to part them, or twice the metal's surface energy if that is less. The contact angle follows from it by the Young–Dupré equation.", "method": "r²SCAN+rVV10 with PAW at 450 eV, in the DFT code. The learned potential PET-MAD searched for the face's reconstruction and the film's placing, and DFT relaxed the lowest that it found, with the ceramic's lower half held and the film's outer layers rigid. There is no dipole correction. Each material's crystal and surface energy, and an insulator's band edges, were calculated once beforehand, and aren't among this design's timed runs.", "check_against_measurements": {"summary": "The work of adhesion was compared with published wetting, mostly read at second hand (Samsonov 1980, Xiao 1996, Nicholas 1998, Frage 2002, and others). Nearly all is of liquid drops, whose works were divided by 0.78, the median ratio of the liquids' measured tensions to the calculated surface energies. Only six pairs on these crystals were scored, too few for a verdict. Changes between Ag, Cu, Co and Ni on TiN were 0.89 J/m² off, against 1.68 for predicting none. The one change of substrate was 2.7 J/m² off, against a single doubtful angle for Co on ZrN, so the least change is supported only for a change of metal. On TiN and TiC, Ag, Cu, Co and Sn came out 0.5 to 1.2 J/m² too high. Pairs that reacted in the laboratory or were disputed were left out, though some are allowed here, such as Co on TiC. The angle was not scored, and the height is unchecked. Those six are all on the rock salt structure. Two that were found later, Cu on Mo₂C and Ag on Ti₂SnC, were missed by 0.1 and 0.2 J/m². The second was calculated to wet fully, so its value is just twice silver's surface energy. The other structures are unchecked, as are films of Sb, Bi and compounds.", "properties": {"work of adhesion": {"bar": "missed, with an error in a change of 1.30 J/m² where at most 0.45 was allowed, on 4 independent changes where 8 were needed", "least_change_taken_as_resolved": "1.5 J/m²"}}}, "caution": "Some of these results are doubtful; see the notes after them.", "work_of_adhesion_J_per_m2": 1.03, "work_to_part_J_per_m2": 1.66, "work_to_part_before_sides_relax_J_per_m2": 1.98, "work_to_part_by_PET_MAD_J_per_m2": 1.45, "contact_angle_degrees": 0, "metal_surface_energy_J_per_m2": 0.52, "ceramic_surface_energy_mean_of_both_faces_J_per_m2": 2.0, "first_layer_above_highest_ceramic_atom_angstrom": 2.55, "first_layer_to_nearest_ceramic_atom": {"In–Zr": {"least_angstrom": 3.13, "mean_angstrom": 3.34}, "In–C": {"least_angstrom": 2.33, "mean_angstrom": 2.68}}, "in_the_top_angstrom_of_a_cell_of_the_bare_face": "1 C and 1 Zr", "area_angstrom2": 110.6, "film_principal_strains": [0.0217, -0.0504], "angle_as_laid_between_film_shortest_in_plane_bond_and_face_shortest_repeat_degrees": 45.0, "k_mesh": [3, 2, 1], "structure_relaxed_by_PET_MAD": {"cell_angstrom": [[-6.651, 6.651, 0.0], [-9.977, -6.651, 0.0], [0.0, 0.0, 29.355]], "elements": ["Zr", "Zr", "Zr", "Zr", "Zr", "Zr", "Zr", "Zr", "Zr", "Zr", "C", "C", "C", "C", "C", "C", "C", "C", "C", "C", "Zr", "Zr", "Zr", "Zr", "Zr", "Zr", "Zr", "Zr", "Zr", "Zr", "C", "C", "C", "C", "C", "C", "C", "C", "C", "C", "Zr", "Zr", "Zr", "Zr", "Zr", "Zr", "Zr", "Zr", "Zr", "Zr", "C", "C", "C", "C", "C", "C", "C", "C", "C", "C", "Zr", "Zr", "Zr", "Zr", "Zr", "Zr", "Zr", "Zr", "Zr", "Zr", "C", "C", "C", "C", "C", "C", "C", "C", "C", "C", "In", "In", "In", "In", "In", "In", "In", "In", "In", "In", "In", "In", "In", "In", "In", "In", "In", "In", "In", "In", "In", "In", "In", "In", "In", "In", "In", "In", "In", "In", "In", "In", "In", "In", "In", "In", "In", "In", "In", "In", "In", "In", "In", "In", "In", "In", "In", "In"], "positions_angstrom": [[-11.639, 1.663, 5.564], [-8.314, -1.663, 5.564], [-8.314, 1.663, 5.564], [-8.314, 4.988, 5.564], [-4.988, -1.663, 5.564], [-4.988, 1.663, 5.564], [-4.988, 4.988, 5.564], [-1.663, 1.663, 5.564], [-11.639, -1.663, 5.564], [-8.314, -4.988, 5.564], [-13.302, -0.001, 5.5], [-9.976, -3.326, 5.5], [-9.976, -0.001, 5.5], [-9.976, 3.324, 5.5], [-6.651, -3.326, 5.5], [-6.651, -0.001, 5.5], [-6.651, 3.324, 5.5], [-3.325, -0.001, 5.5], [-3.325, 3.324, 5.5], [-6.651, 6.65, 5.5], [-13.302, 0.0, 7.834], [-9.977, -3.326, 7.834], [-9.977, 0.0, 7.834], [-9.977, 3.326, 7.834], [-6.651, -3.326, 7.834], [-6.651, 0.0, 7.834], [-6.651, 3.326, 7.834], [-3.326, 0.0, 7.834], [-3.326, 3.326, 7.834], [0.0, 0.0, 7.834], [-11.639, 1.663, 7.834], [-8.314, -1.663, 7.834], [-8.314, 1.663, 7.834], [-8.314, 4.988, 7.834], [-4.988, -1.663, 7.834], [-4.988, 1.663, 7.834], [-4.988, 4.988, 7.834], [-1.663, 1.663, 7.834], [-11.639, -1.663, 7.834], [-8.314, -4.988, 7.834], [-11.634, 1.666, 10.168], [-8.314, -1.659, 10.169], [-8.312, 1.667, 10.169], [-8.314, 4.99, 10.164], [-4.987, -1.665, 10.166], [-4.985, 1.662, 10.159], [-4.985, 4.992, 10.158], [-1.661, 1.663, 10.163], [-11.633, -1.661, 10.166], [-8.313, -4.986, 10.164], [-13.296, -0.001, 10.207], [-9.976, -3.324, 10.231], [-9.975, -0.002, 10.235], [-9.975, 3.323, 10.217], [-6.652, -3.326, 10.212], [-6.651, -0.002, 10.212], [-6.649, 3.325, 10.202], [-3.324, -0.003, 10.207], [-3.319, 3.323, 10.208], [0.001, -0.0, 10.206], [-13.299, -0.001, 12.436], [-9.973, -3.329, 12.47], [-9.968, 0.013, 12.476], [-9.973, 3.328, 12.467], [-6.65, -3.325, 12.444], [-6.639, 0.008, 12.447], [-6.635, 3.339, 12.433], [-3.326, -0.011, 12.444], [-3.327, 3.323, 12.439], [-6.649, 6.656, 12.443], [-11.631, 1.658, 12.522], [-8.323, -1.66, 12.533], [-8.312, 1.663, 12.517], [-8.312, 4.995, 12.502], [-4.99, -1.664, 12.506], [-4.981, 1.665, 12.493], [-14.951, -1.663, 12.482], [-11.63, -4.988, 12.518], [-11.633, -1.663, 12.545], [-8.322, -4.982, 12.502], [-21.603, 1.645, 14.82], [-21.618, -1.693, 14.857], [-18.501, 1.539, 14.842], [-18.01, -4.766, 14.828], [-18.256, -1.68, 14.838], [-16.597, 3.122, 16.466], [-15.075, -1.651, 14.805], [-14.83, 1.454, 14.83], [-24.708, -1.651, 14.861], [-18.474, 5.018, 14.882], [-21.81, -4.855, 14.867], [-26.435, 0.34, 16.467], [-23.319, 3.887, 18.519], [-21.325, 1.679, 17.751], [-20.498, 4.884, 17.526], [-18.68, -0.652, 17.626], [-18.552, 2.313, 18.608], [-17.726, 5.494, 18.613], [-15.751, 0.558, 18.381], [-14.584, 4.146, 18.434], [-24.077, 0.607, 18.464], [-12.692, 1.639, 18.17], [-21.675, -1.488, 17.899], [-19.692, -3.767, 18.426], [-25.06, 1.912, 21.156], [-22.842, -0.305, 21.156], [-22.011, 3.02, 21.156], [-20.626, -2.522, 21.156], [-19.794, 0.803, 21.156], [-18.963, 4.129, 21.156], [-17.577, -1.414, 21.156], [-16.746, 1.912, 21.156], [-25.891, -1.414, 21.156], [-14.529, -0.305, 21.156], [-23.674, -3.631, 21.156], [-21.457, -5.848, 21.156], [-23.179, 1.686, 23.855], [-20.962, -0.531, 23.855], [-20.13, 2.794, 23.855], [-18.745, -2.748, 23.855], [-17.913, 0.577, 23.855], [-17.082, 3.903, 23.855], [-15.696, -1.64, 23.855], [-14.865, 1.686, 23.855], [-24.01, -1.64, 23.855], [-19.299, 6.12, 23.855], [-21.793, -3.857, 23.855], [-26.227, 0.577, 23.855]]}, "structure_relaxed_by_DFT": {"cell_angstrom": [[-6.651, 6.651, 0.0], [-9.977, -6.651, 0.0], [0.0, 0.0, 29.355]], "elements": ["Zr", "Zr", "Zr", "Zr", "Zr", "Zr", "Zr", "Zr", "Zr", "Zr", "C", "C", "C", "C", "C", "C", "C", "C", "C", "C", "Zr", "Zr", "Zr", "Zr", "Zr", "Zr", "Zr", "Zr", "Zr", "Zr", "C", "C", "C", "C", "C", "C", "C", "C", "C", "C", "Zr", "Zr", "Zr", "Zr", "Zr", "Zr", "Zr", "Zr", "Zr", "Zr", "C", "C", "C", "C", "C", "C", "C", "C", "C", "C", "Zr", "Zr", "Zr", "Zr", "Zr", "Zr", "Zr", "Zr", "Zr", "Zr", "C", "C", "C", "C", "C", "C", "C", "C", "C", "C", "In", "In", "In", "In", "In", "In", "In", "In", "In", "In", "In", "In", "In", "In", "In", "In", "In", "In", "In", "In", "In", "In", "In", "In", "In", "In", "In", "In", "In", "In", "In", "In", "In", "In", "In", "In", "In", "In", "In", "In", "In", "In", "In", "In", "In", "In", "In", "In"], "positions_angstrom": [[-11.639, 1.663, 5.564], [-8.314, -1.663, 5.564], [-8.314, 1.663, 5.564], [-8.314, 4.988, 5.564], [-4.988, -1.663, 5.564], [-4.988, 1.663, 5.564], [-4.988, 4.988, 5.564], [-1.663, 1.663, 5.564], [-11.639, -1.663, 5.564], [-8.314, -4.988, 5.564], [-13.302, -0.001, 5.5], [-9.976, -3.326, 5.5], [-9.976, -0.001, 5.5], [-9.976, 3.324, 5.5], [-6.651, -3.326, 5.5], [-6.651, -0.001, 5.5], [-6.651, 3.324, 5.5], [-3.325, -0.001, 5.5], [-3.325, 3.324, 5.5], [-6.651, 6.65, 5.5], [-13.302, 0.0, 7.834], [-9.977, -3.326, 7.834], [-9.977, 0.0, 7.834], [-9.977, 3.326, 7.834], [-6.651, -3.326, 7.834], [-6.651, 0.0, 7.834], [-6.651, 3.326, 7.834], [-3.326, 0.0, 7.834], [-3.326, 3.326, 7.834], [0.0, 0.0, 7.834], [-11.639, 1.663, 7.834], [-8.314, -1.663, 7.834], [-8.314, 1.663, 7.834], [-8.314, 4.988, 7.834], [-4.988, -1.663, 7.834], [-4.988, 1.663, 7.834], [-4.988, 4.988, 7.834], [-1.663, 1.663, 7.834], [-11.639, -1.663, 7.834], [-8.314, -4.988, 7.834], [-11.638, 1.662, 10.165], [-8.32, -1.659, 10.164], [-8.317, 1.663, 10.164], [-8.316, 4.988, 10.159], [-4.99, -1.666, 10.159], [-4.988, 1.662, 10.154], [-4.988, 4.992, 10.155], [-1.662, 1.666, 10.159], [-11.634, -1.662, 10.163], [-8.318, -4.985, 10.162], [-13.3, 0.002, 10.203], [-9.978, -3.321, 10.218], [-9.976, 0.002, 10.224], [-9.977, 3.326, 10.212], [-6.653, -3.324, 10.204], [-6.654, 0.003, 10.204], [-6.653, 3.328, 10.198], [-3.326, 0.0, 10.2], [-3.323, 3.327, 10.203], [-0.002, 0.003, 10.204], [-13.304, 0.0, 12.437], [-9.978, -3.328, 12.476], [-9.977, 0.011, 12.483], [-9.98, 3.329, 12.464], [-6.658, -3.324, 12.438], [-6.644, 0.007, 12.441], [-6.641, 3.337, 12.434], [-3.335, -0.006, 12.441], [-3.331, 3.322, 12.438], [-6.655, 6.653, 12.447], [-11.637, 1.658, 12.531], [-8.324, -1.665, 12.543], [-8.32, 1.665, 12.53], [-8.317, 5.0, 12.503], [-4.992, -1.658, 12.49], [-4.986, 1.664, 12.491], [-14.959, -1.669, 12.487], [-11.635, -4.982, 12.52], [-11.633, -1.657, 12.544], [-8.328, -4.982, 12.517], [-21.6, 1.644, 14.824], [-21.577, -1.654, 14.838], [-18.498, 1.497, 14.855], [-17.987, -4.735, 14.86], [-18.293, -1.674, 14.854], [-16.569, 3.216, 16.325], [-15.065, -1.695, 14.819], [-14.858, 1.378, 14.857], [-24.644, -1.601, 14.855], [-18.536, 4.995, 14.862], [-21.866, -4.742, 14.87], [-26.547, 0.309, 16.29], [-23.413, 3.68, 18.342], [-21.298, 1.575, 17.813], [-20.602, 4.827, 17.625], [-18.636, -0.74, 17.735], [-18.5, 2.317, 18.404], [-17.757, 5.475, 18.457], [-15.789, 0.545, 18.219], [-14.479, 4.091, 18.238], [-24.171, 0.491, 18.264], [-12.754, 1.529, 18.04], [-21.592, -1.487, 17.908], [-19.768, -3.877, 18.251], [-25.052, 1.917, 20.947], [-22.835, -0.3, 20.947], [-22.004, 3.025, 20.947], [-20.618, -2.517, 20.947], [-19.787, 0.808, 20.947], [-18.955, 4.134, 20.947], [-17.57, -1.409, 20.947], [-16.738, 1.917, 20.947], [-25.884, -1.409, 20.947], [-14.521, -0.3, 20.947], [-23.666, -3.626, 20.947], [-21.45, -5.843, 20.947], [-23.171, 1.691, 23.646], [-20.954, -0.526, 23.646], [-20.123, 2.8, 23.646], [-18.737, -2.743, 23.646], [-17.906, 0.582, 23.646], [-17.075, 3.908, 23.646], [-15.689, -1.635, 23.646], [-14.858, 1.691, 23.646], [-24.003, -1.635, 23.646], [-19.292, 6.125, 23.646], [-21.786, -3.852, 23.646], [-26.22, 0.582, 23.646]]}, "work_of_adhesion_is_capped": "The calculated work to part is larger than the metal's own work of cohesion, so the work of adhesion is the latter. The work to part is the interface's, and a margin of under about 0.1 J/m² doesn't settle which would break first.", "notes_on_the_results": {"warnings": ["The first layer's atoms have moved sideways against one another by 1.0 Å in rms, so that layer has turned or rearranged under the rest of the film, and the results are for that structure. In PET-MAD this placing takes 1.45 J/m² to part, against a median of 1.44 for all 16."]}, "run_times": ["search of a film's placings with PET-MAD (128 atoms): 142 s on 16 vCPUs (AMD EPYC).", "r²SCAN+rVV10 relaxation of a slab, 6 runs (48 to 128 atoms): 48 to 630 s each on 16 vCPUs (AMD EPYC)."]}